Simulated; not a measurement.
{"formula": "CrV2Te6", "space_group": "C2/m", "property": "plasma frequency and Fermi velocity", "method": {"name": "r²SCAN+rVV10", "program": "The DFT code and BoltzTraP2 26.3.1", "known_error": "In our tests on 28 metals, its plasma frequencies missed the measured ones by 13% in the median and were mostly too high, most of all in the magnets Fe and FeSn, at 1.7 and 2.6 times the measured."}, "notes": ["BoltzTraP2 interpolated the bands from 1897 irreducible k-points. The sums over the Fermi surface are at 300 K, without spin–orbit coupling. The plasma frequency is Drude's, unscreened. All electrons are taken to have one mean free path λ, which isn't calculated. Correlations that make electrons heavier are left out.", "These are the figures of the magnetic order that is given, and can change much with that order.", "The remaining notes are on the crystal's structure and ground state.", "r²SCAN+rVV10 can give a metal moments that are too large, or that the real one lacks, and can choose the wrong order."], "caution": "The crystal's structure or ground state is in some doubt; see the notes after the results.", "structure": {"cell": {"a": 17.165, "b": 3.655, "c": 7.945, "beta": 107.15}, "sites": [["V", "4i", 0.3238, 0, 0.6469], ["Cr", "2a", 0, 0, 0], ["Te", "4i", 0.1649, 0, 0.0932], ["Te", "4i", 0.1626, 0, 0.5935], ["Te", "4i", 0.5072, 0, 0.2519]], "relaxed_in": "r²SCAN+rVV10", "starting_structure": "a guess, made by putting other elements into a known structure and scaling its cell"}, "values": {"plasma_frequency_eV": 2.61, "rms_fermi_velocity_1e5_m_per_s": 4.3, "resistivity_times_mean_free_path_1e-16_ohm_m2": 36.2, "lowest_plasma_frequency_eV": 1.97, "highest_plasma_frequency_eV": 2.95, "resistivity_times_mean_free_path_along_best_axis_1e-16_ohm_m2": 29.2, "resistivity_times_mean_free_path_along_worst_axis_1e-16_ohm_m2": 63.7, "spin_polarisation_of_current_percent": -41}, "ground_state": {"method": "r²SCAN+rVV10", "program": "dft", "energy_above_hull_meV_per_atom": 79, "magnetic_order": "ferromagnetic", "kind_of_order_is_decided_in_this_method": false}, "notes_on_the_results": {"notes": ["The plasma frequency is 2.95 eV along b, 2.79 at 28° from [101] and 1.97 at 13° from [10−1], with a root mean square of 2.61.", "The resistivity times λ is 29.2 × 10⁻¹⁶ Ω m² at 27° from [101], 30.3 along b and 63.7 at 14° from [10−1], with a harmonic mean of 36.2.", "The mean plasma frequency is 1.41 eV for the majority spin and 2.19 eV for the minority spin, which add in squares. In these sums the two spins have 0.24 and 0.13 states per eV and atom, with root-mean-square velocities of 2.87 and 6.18 × 10⁵ m/s. With one relaxation time, the current's spin polarisation is 41%, in favour of the minority spin.", "The remaining notes are on the crystal's structure and ground state.", "The crystal's relaxation moved far from the starting structure.", "Another structure of this formula, one from OQMD in space group C2/m too but with its atoms arranged differently, lies 12 meV per atom below the crystal.", "The magnetic order is undecided, since the lowest states are too close to rank with confidence."]}, "run_times": {"this_property": ["r²SCAN+rVV10 single point with band energies, 9 runs (9 atoms, 450 k-points, spin-polarised): from 37 s (bands at 320 k-points) to 2.0 min (bands at 685 k-points) on 16 vCPUs, summing to 12 min.", "BoltzTraP2, band interpolation and Boltzmann transport, 4 runs (9 atoms, 12 bands): from 6 s (112 irreducible k-points) to 20 s (1,897 irreducible k-points) on 4 vCPUs (Intel Xeon), summing to 41 s.", "Together these used 3.2 vCPU-hours."]}}